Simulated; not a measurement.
{"step": "CH2C* → CHC* + H*", "covered_by": "CO*, 6 in the cell, or 6.0 a nm²", "face": "Rh(111)", "about": "Part of a network of reactions for the thermal atomic layer deposition of Rh on itself. The slab was cut from the crystal at rev-vdW-DF2's lattice (a = 3.811 Å), and is 6.6 Å thick, with its lowest 50% of atoms held. In rev-vdW-DF2's tests of this slab with Cl, CO and an adatom, a finer k-mesh than the energies' moved an energy of adsorption by up to 0.01 eV (0.6%), a wider cell (where the site was the same) by 0.04 eV (2.1%), and more held layers by 0.06 eV (3.0%), where the percentages are of those energies' mean size. The clean slab has no moment in rev-vdW-DF2, but r²SCAN+rVV10 has a magnetic state that is 3 meV an atom lower, which isn't used.", "method": "Plane-wave PAW DFT in our DFT code. rev-vdW-DF2 made the structures and vibrations, from starts that learned potentials proposed, and r²SCAN+rVV10, optB88-vdW and RPBE are single points on those structures. optB88-vdW is close kin to rev-vdW-DF2, so their agreement shows little. RPBE has no dispersion, so it binds large fragments too weakly, to the slab and to each other. A star marks what is adsorbed. Energies are electronic, with no zero-point energy unless they say so. PET-MAD ran with D3 dispersion. The slab is Rh64, with its lowest 32 atoms held, in a cell of 1.01 nm² by 22.5 Å, with a dipole correction. Its k-mesh is 2×2 shifted for structures and 3×3 shifted for energies, which are extrapolated from a Gaussian smearing of 0.2 eV. Each energy had a search for lower electronic states. rev-vdW-DF2's also tested for a magnet, and the other methods have spin only where it found one. In a bond or a structure the slab's atoms are marked (s) and the layer's (l), and z is from the slab's highest atom under the layer alone. Atoms count as bonded within 1.22 times the sum of their covalent radii plus 0.1 Å, and hollows of different stacking aren't told apart. Wavenumbers are with the slab held still, so by the reduced mass the stretch of a bond to one of its atoms is too low, by up to about half where that atom is much the lighter. The layer is held still too, so the stretch of a heavy atom's bond to one of its light atoms can be several times too low. The layer's copies are spectators, and whatever the equation names is added to them. Every structure has that same count, which stay whole on the slab but are arranged anew, and its energy is taken against the layer alone, as its own search arranged it, which needn't be the lowest way. What is added can squeeze the spectators into the rest of a small cell, which can cost more than on a wide face at this coverage. Only a metal atom that is added, bare or in a complex, may bond to spectators, and not if one of its ligands is their like. Any other bond to one counts as another species, and so as another step. Whether such a layer would form, or last at a process's temperature, isn't tested here. Each reactant and product is at its lowest found, in a cell of its own with the whole layer.", "the_layer_alone_in_rev-vdW-DF2": {"copies_by_their_bonds": {"C to 3 Rh": 6}}, "search": "The learned potential PET-MAD began 18 scans and 40 guesses with the bonds half made, tried tops in 112 further arrangements of the spectators, and refined the lowest. DFT tried 3 of its lowest paths, and a lower one may exist. Moves between sites, of the spectators too, are taken to be faster than the step.", "known_errors": ["Against 15 barriers of small molecules on Ru, Rh, Ir and NiAl, derived from measurements (three are those of functionals that match molecular beams, one of them RPBE), the mean absolute error was 0.41 eV (46% of the mean size) in rev-vdW-DF2, 0.50 (55%) in r²SCAN+rVV10, 0.35 (39%) in optB88-vdW and 0.16 (18%) in RPBE. On average rev-vdW-DF2 put the 7 from the gas 0.56 eV (77%) too low, the 5 splittings on the surface 0.29 eV (31%) too low and the 3 recombinations 0.28 eV (22%) too high. In rev-vdW-DF2, 29 differences between them of over 0.2 eV (0.87 on average) were 58% off, and 86% had the right sign. So rev-vdW-DF2 missed our pass mark (0.2 eV and 25%, with differences under 50% off and 85% right in sign). RPBE met it. Trends between faces are barely tested. No measured case had a halogen, a precursor or a large ligand, or was on Mo or a silicide.", "That check is of clean faces. Among spectators only two values were checked, water's binding among O on Ru and CO's barrier to burning among O on Rh (with 0.44 of a layer, against the measured 0.5), and the mean absolute error was 0.18 eV (20% of the mean size) in rev-vdW-DF2, 0.33 (37%) in r²SCAN+rVV10, 0.18 (21%) in optB88-vdW and 0.27 (30%) in RPBE. These are too few for a pass.", "A lower arrangement may exist. A fragment that is no step's reactant has seldom had such a start.", "Of 161 random states and tops on covered faces, a search twice as long from another seed found one lower by over 0.1 eV for 29 (18%), by 1.12 eV at most, and only a higher one for 25. It found one for 1 of the 2 that had none.", "In 14 random cases with no spin in the narrower cells, VASP's r²SCAN+rVV10 gave the saddles' heights over their two ends within 0.008 eV of this program's on average (1.0% of their mean size), and 0.04 eV at worst."], "outcome": "The top is a saddle that was converged on DFT's forces, with a negative curvature along its mode. DFT relaxations from its two sides gave the structures before and after it. Those could stop at 0.05 eV/Å, so either may be a shelf and no true minimum.", "top_above_the_reactants_eV": {"covered": {"rev-vdW-DF2": 1.35, "r²SCAN+rVV10": 1.35, "optB88-vdW": 1.43, "RPBE": 1.43, "range": "0.08 eV, 6% of their mean size (0.08 eV without RPBE)"}, "clean": {"rev-vdW-DF2": 1.2, "r²SCAN+rVV10": 1.17, "optB88-vdW": 1.34, "RPBE": 1.34}}, "top_above_the_products_eV": {"covered": {"rev-vdW-DF2": 0.76, "r²SCAN+rVV10": 0.84, "optB88-vdW": 0.75, "RPBE": 0.83, "range": "0.09 eV, 11% of their mean size (0.09 eV without RPBE)"}, "clean": {"rev-vdW-DF2": 0.87, "r²SCAN+rVV10": 0.92, "optB88-vdW": 0.87, "RPBE": 0.85}}, "reaction_energy_eV": {"covered": {"rev-vdW-DF2": 0.59, "r²SCAN+rVV10": 0.51, "optB88-vdW": 0.68, "RPBE": 0.6, "range": "0.17 eV, 29% of their mean size (0.17 eV without RPBE)", "signs": "agree"}, "clean": {"rev-vdW-DF2": 0.33, "r²SCAN+rVV10": 0.25, "optB88-vdW": 0.46, "RPBE": 0.49}}, "rise_of_the_top_from_the_clean_face_eV": {"rev-vdW-DF2": 0.14, "r²SCAN+rVV10": 0.19, "optB88-vdW": 0.06, "RPBE": 0.21, "range": "0.15 eV, 100% of their mean size (0.13 eV without RPBE)", "signs": "agree"}, "rates": {"about": "By transition-state theory, at kT/h over the highest in free energy of the top and the two sides, with no tunnelling, diffusion or count of equivalent paths. Where two fragments meet, a constant is per site, and is to be multiplied by both coverages. The adsorbate's atoms vibrate harmonically on a rigid slab, with imaginary modes and those under 50 cm⁻¹ raised to that, which understates the entropy of what is loosely bound. They leave out the layer's own vibrations and the entropy of its arrangements.", "°C": [200, 300, 400], "forward": {"rev-vdW-DF2_zero_point_change_to_the_top_eV": -0.17, "rev-vdW-DF2_prefactor_over_the_top_at_300_°C_per_s": "7.7e+12", "log10_rate_constant_per_s": {"rev-vdW-DF2": [0.2, 2.5, 4.1], "r²SCAN+rVV10": [0.2, 2.5, 4.1], "optB88-vdW": [-0.7, 1.7, 3.5], "RPBE": [-0.6, 1.8, 3.5], "range": [0.9, 0.8, 0.6], "range_without_RPBE": [0.9, 0.8, 0.6]}}, "backward": {"rev-vdW-DF2_zero_point_change_to_the_top_eV": 0.0, "rev-vdW-DF2_prefactor_over_the_top_at_300_°C_per_s": "5.7e+12", "log10_rate_constant_per_s": {"rev-vdW-DF2": [4.6, 6.0, 7.1], "r²SCAN+rVV10": [3.7, 5.3, 6.4], "optB88-vdW": [4.6, 6.1, 7.1], "RPBE": [3.9, 5.5, 6.6], "range": [0.9, 0.8, 0.7], "range_without_RPBE": [0.9, 0.8, 0.7]}}}, "in_rev-vdW-DF2": {"apart": {"CH2C*": "C to 3 Rh; C to 1 Rh", "CHC*": "C to 3 Rh (×2)", "H*": "H to 3 Rh"}, "along_the_path": {"before": {"eV_against_the_top_on_the_structures_mesh": -1.34, "parting_C2–H3_Å": 1.09, "bonded": "C to 3 Rh; C to 1 Rh"}, "top": {"eV_against_the_top_on_the_structures_mesh": 0.0, "parting_C2–H3_Å": 1.64, "bonded": "C to 3 Rh; C to 2 Rh; H to 1 Rh"}, "after": {"eV_against_the_top_on_the_structures_mesh": -0.48, "parting_C2–H3_Å": 2.48, "bonded": "C to 3 Rh; C to 2 Rh; H to 2 Rh"}}, "at_the_top": {"bonds_to_the_slab_Å": {"C1–Rh(s)": [1.95, 2.0, 2.06], "C2–Rh(s)": [2.1, 2.22], "H3–Rh(s)": [1.61]}, "own_bonds_Å": {"C1–C2": 1.4, "C2–H4": 1.09}, "bader_charge_e": -0.28, "bader_charges_e": {"C1": -0.3, "C2": -0.19, "H3": 0.05, "H4": 0.15}, "work_function_eV": {"the_layer_alone": 6.9, "with_it": 6.59}, "wavenumbers_cm-1": "838i 260 291 428 453 534 593 776 980 1218 1821 3055", "to_the_nearest_spectators_Å": ["H3–C(l) 2.44", "C1–C(l) 3.02", "H3–C(l) 3.53"], "structure_Å": "C1 0.00 0.00 1.09; C2 0.55 -1.18 1.61; H3 -0.66 -2.28 1.54; H4 1.01 -1.39 2.58; Rh(s) -1.37 -0.58 -0.17; Rh(s) 1.50 -0.61 -0.17; Rh(s) 0.11 1.73 0.09; Rh(s) 0.08 -2.84 0.22; C(l) 0.13 -4.59 1.43; C(l) 1.50 2.60 1.44; C(l) -3.92 -3.64 1.41"}}, "run_times": ["a search for a fragment's layers with the learned potential PET-MAD (104 atoms): 1,546 s on 16 vCPUs (AMD EPYC).", "anneals by molecular dynamics, and relaxations with a learned potential, and not DFT (76 atoms): 81 s on one shared H100.", "relaxations with a learned potential, and not DFT (76 atoms): 2 s on one shared H100.", "rev-vdW-DF2 relaxation of a slab in our DFT code, 5 runs (76 atoms): 43 to 188 s each on 16 vCPUs (AMD EPYC, Intel Xeon).", "rev-vdW-DF2 single point on a slab in our DFT code, with a search for lower electronic states, 4 runs (76 to 80 atoms): 33 to 766 s each on 16 vCPUs (AMD EPYC, Intel Xeon).", "a search for a fragment's poses with the learned potential PET-MAD (68 atoms): 117 s on 16 vCPUs (AMD EPYC).", "a search for a step's saddles with the learned potential PET-MAD, 2 runs (68 to 80 atoms): 856 to 1,197 s each on 16 vCPUs (AMD EPYC, Intel Xeon).", "a search for a fragment's poses among spectators with the learned potential PET-MAD (80 atoms): 184 s on 16 vCPUs (AMD EPYC).", "rev-vdW-DF2 search for a saddle and its ends in our DFT code, with the learned potential PET-MAD choosing the steps (80 atoms): 923 s on 16 vCPUs (Intel Xeon).", "r²SCAN+rVV10 single point on a slab in our DFT code, with a search for lower electronic states, 2 runs (76 to 80 atoms): 191 to 369 s each on 16 vCPUs (AMD EPYC, Intel Xeon).", "optB88-vdW single point on a slab in our DFT code, with a search for lower electronic states, 2 runs (76 to 80 atoms): 56 to 76 s each on 16 vCPUs (AMD EPYC).", "RPBE single point on a slab in our DFT code, with a search for lower electronic states, 2 runs (76 to 80 atoms): 45 to 58 s each on 16 vCPUs (AMD EPYC, Intel Xeon).", "rev-vdW-DF2 force constants of an adsorbate by finite differences in our DFT code (80 atoms): 315 s on 16 vCPUs (AMD EPYC)."]}